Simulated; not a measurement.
{"material": "amorphous Ge₃₉Sb₂₈Se₃₃", "family": "selector and phase-change alloys", "design": {"base": "Ge", "second": "Sb", "second_percent": 28, "third": "Se", "third_percent": 33, "fourth": null, "fourth_percent": 0}, "nominal_atomic_percent": {"Ge": 39.0, "Sb": 28.0, "Se": 33.0}, "method": "A learned potential (a NEP) cooled 6 melts of about 100 atoms (starting temperature 1200 K) at 0.7 K/ps, under 0.3 GPa, and another, PET-MAD, annealed them. r²SCAN+rVV10 then relaxed each glass's atoms and volume at 0 K. The melts were cooled under a load, which was chosen to bring six trial glasses near their measured densities. So fast a quench leaves more disorder than a real glass has, and the composition may really crystallise or unmix. The cells were relaxed in r²SCAN+rVV10 at one k-point, without spin, first by VASP and then more tightly by our DFT code, which moved a cell's atoms by up to 0.19 Å. The density, the neighbours, the spectrum and HSE06's levels are our DFT code's, of the cells as it left them. The moduli, the formation energy and any dielectric constant are VASP's, of the cells as VASP had left them. A cell counts as relaxed if no force is over 0.15 eV/Å. A learned potential proposes how the ions follow a strain or a field, and directions in which it slides are pinned. That can leave one cell's modulus a fifth too high. The moduli are Voigt's averages, an upper bound. Neighbours are counted within 0.4 Å of the sum of their covalent radii but not across four-membered rings, and their means are over the atoms. The mean bond length averages each kind of bond's median. The formation energy is from the elements' crystals and molecules, whose runs had their own cutoff and k-meshes, with no correction. The electrons' responses are plain r²SCAN's. The spectrum is our DFT code's, of independent electrons on a 2×2×2 mesh, with the empty bands raised by HSE06's shift. Tauc's line is fitted where α is 100,000 to 400,000 per cm. The index is at 1550 nm, from that spectrum alone. The index leaves out the defects' absorption, below the Tauc gap or under 0.25 eV in r²SCAN. A nearly gapless cell's index can be a fifth from the others'. The gap between a cell's HSE06 levels is left out where its gap at Γ in r²SCAN+rVV10 is under 0.25 eV, as such a cell may have a lower state with spin. In plain r²SCAN the mean gap of the cells whose HSE06 gaps are given is 0.47 eV at Γ, but 0.23 eV on the spectrum's mesh, so a gap at Γ can overstate a cell's band gap.", "check_against_measurements": {"summary": "Against measurements on chalcogenide films and glasses, this method's mean error, and its root-mean-square error in a change, were: density 3% low and 4% (32 cases, and 1 with no value); Young's modulus 14% low and 20% (32 cases); index 7% high and 11% (18 cases); dielectric constant κ 4% high and 24% (8 cases, and 2 with no value); Tauc gap 22% low and 29% (27 cases). Over amorphous materials of all sorts, they were 1% high and 2% for 50 bond lengths, and 1% high and 13% for 53 coordination numbers. Between like materials the Tauc gap did no better than predicting no change. There were too few cases to judge dielectric constant κ. No formation energy or thermal conductivity was compared. The check didn't have our DFT code's relaxation, spectra and levels, so the errors with those are untested.", "properties": {"density": {"bar": "met", "least_change_taken_as_resolved": "10%"}, "Young's modulus": {"bar": "missed, with an error in a change of 20%, against a bar of 13% and 44% for predicting no change", "least_change_taken_as_resolved": "22%"}, "refractive index": {"bar": "missed, with an error in a change of 11%, against a bar of 3.5% and 22% for predicting no change", "least_change_taken_as_resolved": "13%"}, "mean bond length": {"bar": "missed, with an error in a change of 2.7% among films, against a bar of 2% and 22% for predicting no change", "least_change_taken_as_resolved": "4%"}, "mean coordination number": {"bar": "missed, with an error in a change of 13% (15% among films), against a bar of 10% and 69% for predicting no change", "least_change_taken_as_resolved": "17%"}}, "failed": {"Tauc gap, between like materials": "an error in a change of 29%, against a bar of 9% and 24% for predicting no change"}}, "density_g_per_cm3": {"mean": 5.245, "standard_error": 0.015, "cells": 6}, "youngs_modulus_gpa": null, "refractive_index": null, "tauc_gap_ev": {"mean": 0.575, "standard_error": 0.048, "cells": 6}, "mean_coordination": {"mean": 3.107, "standard_error": 0.022, "cells": 6}, "mean_bond_length_angstrom": {"mean": 2.577, "standard_error": 0.003, "cells": 6}, "formation_energy_ev_per_atom": {"mean": -0.021, "standard_error": 0.004, "cells": 6}, "reuss_lower_bound_on_youngs_modulus_gpa": null, "neighbours": {"Ge": {"Ge": {"number": 1.538, "median_distance_angstrom": 2.492}, "Sb": {"number": 0.957, "median_distance_angstrom": 2.689}, "Se": {"number": 1.35, "median_distance_angstrom": 2.421}}, "Sb": {"Ge": {"number": 1.333, "median_distance_angstrom": 2.689}, "Sb": {"number": 1.119, "median_distance_angstrom": 2.908}, "Se": {"number": 0.702, "median_distance_angstrom": 2.645}}, "Se": {"Ge": {"number": 1.596, "median_distance_angstrom": 2.421}, "Sb": {"number": 0.596, "median_distance_angstrom": 2.645}}}, "spectrum": {"note": "Near and below the gap it includes the defect states that so fast a quench leaves. There one cell's transition can dominate, and so coarse a mesh can exaggerate it. Points that those lowest transitions dominate are left out.", "photon_energy_ev": [0.1, 1.1, 1.6, 2.1, 2.6, 3.1, 3.6], "epsilon_2": [0.0, 6.751, 10.101, 12.757, 14.599, 15.499, 15.036]}, "each_cells_hse06_gap_between_levels_at_gamma_ev": [0.57, 0.784, 0.542, 0.642, 0.894, null], "hse06_shift_of_the_spectrum_ev": 0.265, "each_cells_refractive_index": [4.475, 4.084, 4.488, null, 4.217, 4.245], "notes_on_the_results": {"why_null": "Values of refractive_index and each_cells_refractive_index that aren't known to be sound are left out. Values of youngs_modulus_gpa and reuss_lower_bound_on_youngs_modulus_gpa that aren't known to be sound are left out.", "remarks": ["Cell 1 gave no response to a field. As VASP had left it, its gap in r²SCAN is under 0.25 eV, which is too narrow for a finite field.", "Cell 3 gave no response to a field. As VASP had left it, its gap in r²SCAN is under 0.25 eV, which is too narrow for a finite field.", "Cell 4 gave no response to a field. As VASP had left it, its gap in r²SCAN is under 0.25 eV on the spectrum's finer mesh, which is too narrow for a finite field, and its response is left out.", "HSE06's highest filled and lowest empty levels at Γ may be a defect's.", "HSE06's shift is how much further apart it puts the six levels on each side of the gap, on average, than r²SCAN does.", "Tauc's line is fitted to the cells' mean r²SCAN spectrum of independent electrons, raised by HSE06's shift, where α is 100,000 to 400,000 cm⁻¹.", "The cells that have a spectrum have a mean density of 5.245 g/cm³."]}, "run_times": ["melt and quench on a learned NEP in LAMMPS, and an anneal on PET-MAD-S 1.6, 6 runs (100 atoms): 1,299 to 1,383 s each on 4 vCPUs (AMD EPYC).", "r²SCAN+rVV10 relaxation in our DFT code, 6 runs (100 atoms): 67 to 187 s each on 8 vCPUs (AMD EPYC, Intel Xeon).", "r²SCAN optical spectrum and HSE06 levels in our DFT code, 6 runs (100 atoms): 116 to 141 s each on 16 vCPUs (AMD EPYC)."]}